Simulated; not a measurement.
{"formula": "La3Mg3Pd2In", "space_group": "P-62m", "property": "relaxed structure and formation energy", "method": {"name": "r²SCAN", "program": "dft", "known_error": "On alloys and other crystals with few anions or none in our tests, it missed measured formation enthalpies by 0.05 eV per atom and volumes by 1.5% on average. Its competing phases and elements may have used any of our builds. Put on one zero, their energies agreed within 0.13 meV per atom in nine of ten, but about one magnetic run in fifty ended in another state."}, "notes": ["A learned potential took the relaxation's first steps, and DFT finished it. No distortion of lower symmetry was looked for, except any that an order of spins or orbitals brings, so the crystal may be unstable against one.", "The hull is built from a list of measured and predicted phases of these elements, in the same method. Most of those were relaxed by a learned potential and then loosely by DFT, which in a few left the potential's cell as it was.", "In our tests the cohesive energies of 22 transition metals missed by 0.4 eV per atom on average, and a compound carries its elements' errors in proportion.", "The states at the Fermi level are averaged over about 0.1 eV.", "Our list of phases has no other structure of this formula, so none was compared."], "values": {"formation_energy_eV_per_atom": -0.568, "energy_above_hull_meV_per_atom": 53, "cohesive_energy_eV_per_atom": 3.63, "band_gap_eV": 0.0, "states_at_fermi_level_per_eV_per_atom": 0.56, "unenhanced_sommerfeld_coefficient_mJ_per_K2_per_mol_of_atoms": 1.32, "density_g_per_cm3": 5.98, "volume_Å3_per_atom": 25.22, "magnetic_order": "none", "dimensions_of_bonding": 3, "is_polar": false, "nearest_neighbours_Å": {"Mg–In": 2.92, "Mg–Pd": 2.94, "La–Pd": 3.19}, "neighbours": {"La": "4 Pd at 3.19 Å, 1 In at 3.29 Å, 6 Mg (2 at 3.34 and 4 at 3.64 Å) and 4 La at 3.93 Å", "Mg": "2 In at 2.92 Å, 2 Pd at 2.94 Å, 2 Mg at 3.25 Å and 6 La (2 at 3.34 and 4 at 3.64 Å)", "Pd": "3 Mg at 2.94 Å and 6 La at 3.19 Å", "In": "6 Mg at 2.92 Å and 3 La at 3.29 Å"}, "lowest_mixture_of_other_formulas": [{"formula": "LaMgPd", "space_group": "P-62m", "share_of_atoms": 0.667, "formation_energy_eV_per_atom": -0.659, "structure_is_from": "the Materials Project"}, {"formula": "LaMgIn", "space_group": "P-62m", "share_of_atoms": 0.333, "formation_energy_eV_per_atom": -0.542, "structure_is_by_analogy": true}], "energy_above_that_mixture_meV_per_atom": 53}, "structure": {"cell": {"a": 7.645, "c": 4.485}, "sites": [["La", "3f", 0.4308, 0, 0], ["Mg", "3g", 0.7545, 0, 0.5], ["Pd", "2d", "1/3", "2/3", 0.5], ["In", "1a", 0, 0, 0]], "relaxed_in": "r²SCAN", "before_relaxation": {"source": "a calculated one from the Open Quantum Materials Database", "space_group": "P-62m", "cell": {"a": 7.638, "c": 4.49}, "sites": [["La", "3f", 0.4294, 0, 0], ["Mg", "3g", 0.7522, 0, 0.5], ["Pd", "2d", "1/3", "2/3", 0.5], ["In", "1a", 0, 0, 0]]}}, "notes_on_the_results": {"notes": ["The formation energy is relative to double hcp La, hcp Mg, fcc Pd (ferromagnetic in r²SCAN, unlike the real metal; the moments lower that metal by about 10 meV per Pd atom) and tetragonal In.", "No lower state came from starting with parallel or opposed spins."]}, "run_times": {"relaxation_and_ground_state": ["The learned potential PET-MAD, first guess at the structure, which DFT may not use (9 atoms): 11 s on 4 vCPUs (AMD EPYC).", "r²SCAN single point, 9 runs: from 11 s (9 atoms, 200 k-points, light settings) to 51 s (18 atoms, 100 k-points, spin-polarised, light settings) on 4 vCPUs (AMD EPYC), summing to 3.6 min.", "r²SCAN single point, 3 runs (18 atoms, spin-polarised, light settings): from 21 s (100 k-points) to 42 s (144 k-points) on 16 vCPUs (AMD EPYC), summing to 91 s.", "r²SCAN relaxation (9 atoms, 225 k-points, 6 steps): 29 s on 4 vCPUs (AMD EPYC).", "r²SCAN single point with band energies (9 atoms, 225 k-points, bands at 116 k-points): 12 s on 16 vCPUs (AMD EPYC).", "Together these used 45 vCPU-minutes."]}}